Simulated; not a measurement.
{"formula": "C13H21ClO4", "space_group": "P-1", "property": "electric field gradients and quadrupole couplings", "method": {"name": "r²SCAN+rVV10", "program": "dft", "known_error": "In our tests on 74 crystals, 83 quadrupole couplings of various elements lay typically 10% from the measured ones, and within 25% four times in five, though small ones can be far off."}, "notes": ["The gradients are for atoms at rest. Vzz is the tensor's principal value of largest size. A coupling is the size of eQVzz/h, for the isotope's tabulated quadrupole moment Q (Stone, IAEA, INDC(NDS)-0833, 2021). A site's number counts its element's sites in the structure's order.", "Our tests had no ²H. Where water or a CH₃, NH₃ or NH₄ group turns, a measured coupling is an average, and can be far smaller.", "The remaining notes are on the crystal's structure and ground state.", "In a crystal of molecules, the gap in r²SCAN+rVV10 was typically 35 to 45% narrower than by G₀W₀ in our tests."], "caution": "Some of these results are doubtful; see the notes after them.", "values": {"sites": {"C1": {"Vzz_1e21_V_per_m2": 5.06, "asymmetry": 0.12}, "C2": {"Vzz_1e21_V_per_m2": 0.79, "asymmetry": 0.25}, "C3": {"Vzz_1e21_V_per_m2": 0.69, "asymmetry": 0.35}, "C4": {"Vzz_1e21_V_per_m2": 3.69, "asymmetry": 0.94}, "C5": {"Vzz_1e21_V_per_m2": 2.87, "asymmetry": 0.43}, "C6": {"Vzz_1e21_V_per_m2": 1.05, "asymmetry": 0.23}, "C7": {"Vzz_1e21_V_per_m2": 0.68, "asymmetry": 0.92}, "C8": {"Vzz_1e21_V_per_m2": -0.91, "asymmetry": 0.92}, "C9": {"Vzz_1e21_V_per_m2": 5.36, "asymmetry": 0.11}, "C10": {"Vzz_1e21_V_per_m2": 4.93, "asymmetry": 0.24}, "C11": {"Vzz_1e21_V_per_m2": -0.66, "asymmetry": 0.91}, "C12": {"Vzz_1e21_V_per_m2": -0.78, "asymmetry": 0.38}, "C13": {"Vzz_1e21_V_per_m2": -1.06, "asymmetry": 0.98}, "H1": {"Vzz_1e21_V_per_m2": 2.76, "asymmetry": 0.05, "isotope": "2H", "quadrupole_coupling_size_MHz": 0.191, "highest_NQR_line_MHz": 0.145}, "H2": {"Vzz_1e21_V_per_m2": 2.77, "asymmetry": 0.02, "isotope": "2H", "quadrupole_coupling_size_MHz": 0.191, "highest_NQR_line_MHz": 0.145}, "H3": {"Vzz_1e21_V_per_m2": 2.74, "asymmetry": 0.07, "isotope": "2H", "quadrupole_coupling_size_MHz": 0.189, "highest_NQR_line_MHz": 0.145}, "H4": {"Vzz_1e21_V_per_m2": 2.79, "asymmetry": 0.04, "isotope": "2H", "quadrupole_coupling_size_MHz": 0.193, "highest_NQR_line_MHz": 0.146}, "H5": {"Vzz_1e21_V_per_m2": 2.72, "asymmetry": 0.07, "isotope": "2H", "quadrupole_coupling_size_MHz": 0.188, "highest_NQR_line_MHz": 0.144}, "H6": {"Vzz_1e21_V_per_m2": 2.81, "asymmetry": 0.03, "isotope": "2H", "quadrupole_coupling_size_MHz": 0.194, "highest_NQR_line_MHz": 0.147}, "H7": {"Vzz_1e21_V_per_m2": 2.8, "asymmetry": 0.03, "isotope": "2H", "quadrupole_coupling_size_MHz": 0.194, "highest_NQR_line_MHz": 0.147}, "H8": {"Vzz_1e21_V_per_m2": 2.81, "asymmetry": 0.03, "isotope": "2H", "quadrupole_coupling_size_MHz": 0.194, "highest_NQR_line_MHz": 0.147}, "H9": {"Vzz_1e21_V_per_m2": 2.83, "asymmetry": 0.04, "isotope": "2H", "quadrupole_coupling_size_MHz": 0.196, "highest_NQR_line_MHz": 0.149}, "H10": {"Vzz_1e21_V_per_m2": 3.61, "asymmetry": 0.17, "isotope": "2H", "quadrupole_coupling_size_MHz": 0.25, "highest_NQR_line_MHz": 0.198}, "H11": {"Vzz_1e21_V_per_m2": 2.77, "asymmetry": 0.03, "isotope": "2H", "quadrupole_coupling_size_MHz": 0.192, "highest_NQR_line_MHz": 0.145}, "H12": {"Vzz_1e21_V_per_m2": 2.83, "asymmetry": 0.04, "isotope": "2H", "quadrupole_coupling_size_MHz": 0.196, "highest_NQR_line_MHz": 0.149}, "H13": {"Vzz_1e21_V_per_m2": 2.64, "asymmetry": 0.03, "isotope": "2H", "quadrupole_coupling_size_MHz": 0.182, "highest_NQR_line_MHz": 0.138}, "H14": {"Vzz_1e21_V_per_m2": 2.76, "asymmetry": 0.02, "isotope": "2H", "quadrupole_coupling_size_MHz": 0.191, "highest_NQR_line_MHz": 0.144}, "H15": {"Vzz_1e21_V_per_m2": 2.78, "asymmetry": 0.02, "isotope": "2H", "quadrupole_coupling_size_MHz": 0.192, "highest_NQR_line_MHz": 0.145}, "H16": {"Vzz_1e21_V_per_m2": 2.79, "asymmetry": 0.04, "isotope": "2H", "quadrupole_coupling_size_MHz": 0.193, "highest_NQR_line_MHz": 0.147}, "H17": {"Vzz_1e21_V_per_m2": 2.63, "asymmetry": 0.02, "isotope": "2H", "quadrupole_coupling_size_MHz": 0.181, "highest_NQR_line_MHz": 0.137}, "H18": {"Vzz_1e21_V_per_m2": 2.67, "asymmetry": 0.01, "isotope": "2H", "quadrupole_coupling_size_MHz": 0.185, "highest_NQR_line_MHz": 0.139}, "H19": {"Vzz_1e21_V_per_m2": 2.75, "asymmetry": 0.03, "isotope": "2H", "quadrupole_coupling_size_MHz": 0.19, "highest_NQR_line_MHz": 0.144}, "H20": {"Vzz_1e21_V_per_m2": 2.79, "asymmetry": 0.04, "isotope": "2H", "quadrupole_coupling_size_MHz": 0.193, "highest_NQR_line_MHz": 0.147}, "H21": {"Vzz_1e21_V_per_m2": 2.72, "asymmetry": 0.03, "isotope": "2H", "quadrupole_coupling_size_MHz": 0.188, "highest_NQR_line_MHz": 0.142}, "O1": {"Vzz_1e21_V_per_m2": 14.9, "asymmetry": 0.25, "isotope": "17O", "quadrupole_coupling_size_MHz": 9.23, "highest_NQR_line_MHz": 2.74}, "O2": {"Vzz_1e21_V_per_m2": -14.1, "asymmetry": 0.14, "isotope": "17O", "quadrupole_coupling_size_MHz": 8.72, "highest_NQR_line_MHz": 2.61}, "O3": {"Vzz_1e21_V_per_m2": -17.0, "asymmetry": 0.9, "isotope": "17O", "quadrupole_coupling_size_MHz": 10.5, "highest_NQR_line_MHz": 2.83}, "O4": {"Vzz_1e21_V_per_m2": -18.6, "asymmetry": 0.36, "isotope": "17O", "quadrupole_coupling_size_MHz": 11.5, "highest_NQR_line_MHz": 3.37}, "Cl": {"Vzz_1e21_V_per_m2": 33.1, "asymmetry": 0.01, "Vzz_axis": "towards a neighbouring C", "isotope": "35Cl", "quadrupole_coupling_size_MHz": 65.3, "highest_NQR_line_MHz": 32.7}}}, "structure": {"cell": {"a": 8.529, "b": 8.445, "c": 9.786, "alpha": 101.96, "beta": 102.9, "gamma": 97.78}, "sites": [["C", "2i", 0.0112, 0.4968, 0.3079], ["C", "2i", 0.0577, 0.3812, 0.1911], ["C", "2i", 0.1189, 0.987, 0.7116], ["C", "2i", 0.1883, 0.335, 0.6846], ["C", "2i", 0.2837, 0.0708, 0.7007], ["C", "2i", 0.3184, 0.3015, 0.9304], ["C", "2i", 0.3188, 0.2617, 0.771], ["C", "2i", 0.375, 0.7391, 0.1834], ["C", "2i", 0.3918, 0.8092, 0.7322], ["C", "2i", 0.4134, 0.9242, 0.2438], ["C", "2i", 0.419, 0.7266, 0.5908], ["C", "2i", 0.4259, -0.0031, 0.7784], ["C", "2i", 0.4845, 0.3399, 0.7519], ["H", "2i", 0.0218, 0.0505, 0.6704], ["H", "2i", 0.0492, 0.7104, 0.8759], ["H", "2i", 0.0482, 0.5683, 0.6266], ["H", "2i", 0.088, 0.8603, 0.6458], ["H", "2i", 0.1156, 0.5878, 0.3803], ["H", "2i", 0.1086, 0.4474, 0.1214], ["H", "2i", 0.1193, 0.9843, 0.8226], ["H", "2i", 0.1493, 0.317, 0.2403], ["H", "2i", 0.2027, 0.2472, 0.9466], ["H", "2i", 0.2314, 0.1231, 0.5131], ["H", "2i", 0.2627, 0.6886, 0.2081], ["H", "2i", 0.3353, 0.4347, 0.9698], ["H", "2i", 0.3506, 0.7127, 0.0656], ["H", "2i", 0.367, 0.7855, 0.5066], ["H", "2i", 0.3676, 0.5952, 0.563], ["H", "2i", 0.417, 0.2595, 0.9962], ["H", "2i", 0.4131, 0.9576, 0.3574], ["H", "2i", 0.4307, 0.0269, 0.8935], ["H", "2i", 0.449, 0.2563, 0.399], ["H", "2i", 0.4738, 0.3269, 0.637], ["H", "2i", 0.4901, 0.5281, 0.1973], ["O", "2i", 0.1034, 0.415, 0.7635], ["O", "2i", 0.1651, 0.3216, 0.5542], ["O", "2i", 0.2867, 0.0421, 0.5521], ["O", "2i", 0.3445, 0.7298, 0.8108], ["Cl", "2i", 0.2465, 0.0109, 0.153]], "relaxed_in": "r²SCAN+rVV10", "starting_structure": "a measured one from the Crystallography Open Database"}, "ground_state": {"method": "r²SCAN+rVV10", "program": "dft", "energy_above_hull_meV_per_atom": 139, "magnetic_order": "none"}, "notes_on_the_results": {"notes": ["By Löwdin's projections, Cl's p orbital along the axis of Vzz holds 1.32 electrons, and the two across it 1.96 each on average. These counts move charge from anions to cations, so they compare only between sites with like neighbours, and to about 0.03 electron. In our tests such counts followed large changes of a gradient, but not always those of about 10%.", "Where the asymmetry is near 1, Vzz's sign and axis say little.", "The remaining notes are on the crystal's structure and ground state.", "Its volume ends 7% smaller than in the measured structure from which it began. The calculation leaves out thermal and zero-point expansion."]}, "run_times": {"this_property": ["r²SCAN+rVV10 single point with electric field gradients (78 atoms, 75 k-points): 29 s on 16 vCPUs (Intel Xeon).", "r²SCAN+rVV10 single point (78 atoms, 75 k-points): 76 s on 16 vCPUs (Intel Xeon).", "Together these used 28 vCPU-minutes."]}}